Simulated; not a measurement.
{"formula": "SrSe2O5", "space_group": "P-1", "property": "refractive index and optical absorption", "method": {"name": "r²SCAN by independent particles, moved to HSE06's gap, without excitons, local fields, phonons or spin–orbit coupling", "program": "dft", "known_error": "In our tests on 54 crystals with direct gaps over 1.2 eV, it missed the refractive index measured below the gap by 3% on average, while Abbe numbers were about a quarter too high, and absorption near the edge was often only half the measured."}, "notes": ["Coordinates of k are in the reciprocal axes of the conventional cell.", "The remaining notes are on the crystal's structure and ground state.", "The gap in r²SCAN is typically 20 to 30% too narrow, by our tests."], "structure": {"cell": {"a": 6.932, "b": 6.993, "c": 10.909, "alpha": 85.22, "beta": 81.45, "gamma": 79.67}, "sites": [["Sr", "2i", 0.1838, 0.1081, 0.2567], ["Sr", "2i", 0.3058, 0.142, 0.6079], ["Se", "2i", 0.0826, 0.6645, 0.1211], ["Se", "2i", 0.1987, 0.6607, 0.4589], ["Se", "2i", 0.3743, 0.2306, 0.9331], ["Se", "2i", 0.3822, 0.6654, 0.714], ["O", "2i", 0.0321, 0.2754, 0.4726], ["O", "2i", 0.038, 0.7887, 0.2513], ["O", "2i", 0.1629, 0.402, 0.877], ["O", "2i", 0.1852, 0.8385, 0.7339], ["O", "2i", 0.1973, 0.4472, 0.1645], ["O", "2i", 0.2598, 0.0683, 0.0199], ["O", "2i", 0.2928, 0.8673, 0.4459], ["O", "2i", 0.3163, 0.528, 0.5956], ["O", "2i", 0.4495, 0.212, 0.3691], ["O", "2i", 0.4696, 0.1297, 0.7991]], "relaxed_in": "r²SCAN", "starting_structure": "a calculated one from the Materials Project"}, "values": {"refractive_index_at_long_wavelengths": 1.83, "electronic_permittivity": 3.35, "refractive_index_at_589_nm": 1.86, "refractive_index_at_589_nm_by_polarisation": {"at 41° from c": 1.83, "at 50° from b": 1.85, "at 27° from a": 1.92}, "birefringence_at_long_wavelengths": 0.077, "birefringence_at_589_nm": 0.084, "abbe_number": 33, "onset_of_direct_absorption_at_1_per_μm_eV": 4.8, "onset_above_band_gap_eV": 0.06, "onset_of_direct_absorption_at_10_per_μm_eV": 5.0, "direct_absorption_at_589_nm_per_μm": 0, "efficiency_of_an_ideal_solar_cell_0.5_μm_thick_by_direct_absorption_percent": 0.0}, "ground_state": {"method": "r²SCAN", "program": "dft", "energy_above_hull_meV_per_atom": 0, "magnetic_order": "none"}, "notes_on_the_results": {"notes": ["Every transition is moved up by 0.99 eV, which makes the least direct gap 4.78 eV, as in HSE06. The band gap in HSE06 is 4.74 eV, and without phonons nothing is absorbed between the two.", "The transition across r²SCAN's least direct gap, at a point near k = (0.03, 0.39, −0.36), is weak: its Kane energy 2|p|²/m is 0.14 eV, as a mean over polarisations. The first transition at that point whose mean Kane energy is 1 eV or more lies 1.99 eV higher.", "Some polarisation reaches 1 per μm at 4.78 eV, and at 4.98 eV all of them do, a spread of 0.20 eV. The first polarisation lies at 34° from c and the last at 37° from b, 69° apart.", "Up to 12 eV, the mean ε₂, smoothed, has peaks of 1.8 at 5.2 eV, 2.8 at 7.1 eV, 3.6 at 8.8 eV and 4.2 at 11.4 eV.", "The onsets share the error of HSE06's gap. In our tests on crystals other than halides to which it gave 4 to 6 eV, HSE06 missed 14 measured band gaps by 0.4 eV on average, nearly always too narrow, and 28 edges of absorption by as much, either way."]}, "run_times": {"this_property": ["HSE06 single point with band energies (32 atoms, 12 k-points, bands at 4 k-points): 56 s on 16 vCPUs (AMD EPYC).", "r²SCAN single point with independent-particle optics, 2 runs (32 atoms, 32 k-points): 28 s (1 k-point for the optics, 79 empty bands) and 9.3 min (125 empty bands) on 16 vCPUs (AMD EPYC).", "Together these used 2.8 vCPU-hours."]}}